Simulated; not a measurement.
{"formula": "CrGeOS", "space_group": "R3m", "property": "orbital make-up of the electronic states", "method": {"name": "r²SCAN+rVV10, with Löwdin's projections of the states", "program": "our DFT code", "known_error": "In our tests on 61 crystals, our DFT code and VASP agreed within 0.05 eV on a centre and 1 point on a share nine times in ten, but another choice of orbitals often changes a share by 10 to 60% of itself, and typically moves a centre by 0.1 eV, or by 0.3 for an early metal's d and 0.7 for a metal's p."}, "notes": ["Our DFT code projects the states on free atoms' orbitals, made orthogonal by Löwdin's method, and our own script averages over energy, so counts and shares are approximate.", "A shell's centre is the mean energy of the middle 80% of its filled states, over all its element's atoms, and its marks are the means around their 10% and 90% points. Its count includes its share of the bonds, so a formally empty shell has one too.", "What a shell has below the lowest energy that is counted, as in the 2s bands of N, O and F, is left out, so its count can be short.", "Energies are from the Fermi level, and states are counted down to −12 eV, or −17 for Ge 4s. A shell may have gaps between its marks, so its centre is a mean and needn't be a level. Weight in a distant band can pull a mark far out, and the centre too.", "Densities of states are of both spins, and are converged to about 5%, except beside narrow peaks and in dips. Those at the Fermi level are averaged over about 0.1 eV, so beside a steep edge they take in its tail.", "The rest of the states lies in shells that aren't named, such as most elements' outer s, or in no orbital, as between the atoms. Most metals' empty p shells aren't projected on, so their neighbours' counts and shares take in part of that weight.", "The remaining notes are on the crystal's structure and ground state.", "Without a U, r²SCAN+rVV10 can turn an insulating sulfide or selenide with moments into a metal, as r²SCAN did GaV₄S₈ in our tests, though most such metals had no gap in HSE06 either.", "r²SCAN+rVV10 can give a metal moments that are too large, or that the real one lacks, and can choose the wrong order."], "caution": "The crystal's structure or ground state is in some doubt; see the notes after the results.", "structure": {"cell": {"a": 3.013, "c": 22.995}, "sites": [["Cr", "3a", 0, 0, 0], ["Ge", "3a", 0, 0, 0.4673], ["O", "3a", 0, 0, 0.3862], ["S", "3a", 0, 0, 0.2685]], "relaxed_in": "r²SCAN+rVV10", "starting_structure": "a calculated one from the Alexandria database"}, "values": {"filled_shells": {"Cr 3d": {"electrons_per_atom": 4.5, "centre_eV": -2.37, "lower_mark_eV": -5.6, "upper_mark_eV": -0.4}, "Ge 4s": {"electrons_per_atom": 1.6, "centre_eV": -7.1, "lower_mark_eV": -10.5, "upper_mark_eV": -2.1}, "Ge 4p": {"electrons_per_atom": 1.9, "centre_eV": -3.75, "lower_mark_eV": -8.3, "upper_mark_eV": -0.6}, "O 2p": {"electrons_per_atom": 5.0, "centre_eV": -5.31, "lower_mark_eV": -8.0, "upper_mark_eV": -2.7}, "S 3p": {"electrons_per_atom": 4.3, "centre_eV": -3.59, "lower_mark_eV": -6.1, "upper_mark_eV": -1.5}}, "states_at_the_fermi_level_per_eV_per_atom": 0.3, "mean_states_per_eV_per_atom_in_ranges_from_the_fermi_level": {"−1.5 to 0 eV": 0.44, "−0.3 to 0 eV": 0.65, "0 to 0.3 eV": 0.18, "0 to 1.5 eV": 0.26}, "shares_at_the_fermi_level_percent": {"Cr 3d": 46, "Ge 4p": 23, "O 2p": 11, "S 3p": 9, "Ge 4s": 6, "the rest": 4}, "states_at_the_fermi_level_per_eV_per_atom_of_its_element": {"Cr 3d": 0.56, "Ge 4s": 0.071, "Ge 4p": 0.28, "O 2p": 0.14, "S 3p": 0.11}}, "ground_state": {"method": "r²SCAN+rVV10", "program": "our DFT code", "energy_above_hull_meV_per_atom": 426, "magnetic_order": "antiferromagnetic"}, "notes_on_the_results": {"notes": ["Within 1.5 eV of the Fermi level the density of states, per eV and atom and averaged over about 0.1 eV, is highest (0.83) at −0.25 eV. It stays above half of that from −0.38 to −0.08 eV. Within 1.5 eV of the Fermi level it is lowest (0.092) at +0.40 eV.", "The remaining notes are on the crystal's structure and ground state.", "Another structure of this formula, one from Alexandria in space group Cm, lies 40 meV per atom below the crystal.", "A non-collinear magnetic order, of which none was calculated, is likely to be lower.", "In its magnetic order, a distortion strains the crystal by up to 1.5% and shifts atoms by up to 0.05 Å, which is averaged out in the structure that is given."]}, "run_times": {"this_property": ["Our DFT code, r²SCAN+rVV10 single point with density of states (16 atoms, 7×7×7 k-mesh, 1,872-point k-mesh for the density of states, spin-polarised): 2.9 min on 16 vCPUs (AMD EPYC)."]}}